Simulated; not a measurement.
{"formula": "Ca2NbN3", "space_group": "Cmce", "property": "electric field gradients and quadrupole couplings", "method": {"name": "r²SCAN", "program": "dft", "known_error": "In our tests on 74 crystals, 83 quadrupole couplings of various elements lay typically 10% from the measured ones, and within 25% four times in five, though small ones can be far off."}, "notes": ["The gradients are for atoms at rest. Vzz is the tensor's principal value of largest size. A coupling is the size of eQVzz/h, for the isotope's tabulated quadrupole moment Q (Stone, IAEA, INDC(NDS)-0833, 2021). A site's number counts its element's sites in the structure's order.", "The remaining notes are on the crystal's structure and ground state.", "The gap in r²SCAN is typically 20 to 30% too narrow, by our tests."], "caution": "Some of these results are doubtful; see the notes after them.", "values": {"sites": {"Ca1": {"Vzz_1e21_V_per_m2": -4.86, "asymmetry": 0.47, "isotope": "43Ca", "quadrupole_coupling_size_MHz": 4.79, "highest_NQR_line_MHz": 1.0}, "Ca2": {"Vzz_1e21_V_per_m2": 3.9, "asymmetry": 0.46, "isotope": "43Ca", "quadrupole_coupling_size_MHz": 3.85, "highest_NQR_line_MHz": 0.807}, "Nb": {"Vzz_1e21_V_per_m2": -11.6, "asymmetry": 0.61, "Vzz_axis": "towards a neighbouring N", "isotope": "93Nb", "quadrupole_coupling_size_MHz": 89.6, "highest_NQR_line_MHz": 14.5}, "N1": {"Vzz_1e21_V_per_m2": -2.2, "asymmetry": 0.14, "isotope": "14N", "quadrupole_coupling_size_MHz": 1.09, "highest_NQR_line_MHz": 0.854}, "N2": {"Vzz_1e21_V_per_m2": -3.0, "asymmetry": 0.86, "isotope": "14N", "quadrupole_coupling_size_MHz": 1.49, "highest_NQR_line_MHz": 1.43}, "N3": {"Vzz_1e21_V_per_m2": -3.4, "asymmetry": 0.66, "isotope": "14N", "quadrupole_coupling_size_MHz": 1.68, "highest_NQR_line_MHz": 1.54}}}, "structure": {"cell": {"a": 5.791, "b": 11.081, "c": 11.605}, "sites": [["Ca", "8f", 0, 0.0357, 0.1482], ["Ca", "8f", 0, 0.1272, 0.5797], ["Nb", "8f", 0, 0.2532, 0.3418], ["N", "8e", 0.25, 0.3243, 0.25], ["N", "8f", 0, 0.0804, 0.3628], ["N", "8f", 0, 0.1586, 0.9807]], "relaxed_in": "r²SCAN", "starting_structure": "a guess, made by putting other elements into a known structure and scaling its cell"}, "ground_state": {"method": "r²SCAN", "program": "dft", "energy_above_hull_meV_per_atom": 108, "magnetic_order": "none"}, "notes_on_the_results": {"notes": ["By Löwdin's projections, Nb's d orbitals hold 3.66 electrons, and dxy + dx²−y² − (dxz + dyz)/2 − dz² is −0.09, with z along the axis of Vzz. These counts move charge from anions to cations, so they compare only between sites with like neighbours, and to about 0.03 electron. A positive imbalance makes Vzz more positive, but uneven p orbitals, which aren't counted, often outweigh it.", "Where the asymmetry is near 1, Vzz's sign and axis say little.", "The remaining notes are on the crystal's structure and ground state.", "The crystal's relaxation moved far from the starting structure.", "The crystal lies 108 meV per atom above another structure of this formula, one from our own calculations in space group Cc."]}, "run_times": {"this_property": ["r²SCAN single point with electric field gradients (24 atoms, 120 k-points): 5 s on 16 vCPUs (AMD EPYC).", "r²SCAN single point (24 atoms, 120 k-points): 11 s on 16 vCPUs (AMD EPYC).", "Together these used 4.3 vCPU-minutes."]}}